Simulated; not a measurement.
{"formula": "Sc3PtO", "space_group": "Cmcm", "property": "electric field gradients and quadrupole couplings", "method": {"name": "r²SCAN", "program": "dft", "known_error": "In our tests on 74 crystals, 83 quadrupole couplings of various elements lay typically 10% from the measured ones, and within 25% four times in five, though small ones can be far off."}, "notes": ["The gradients are for atoms at rest. Vzz is the tensor's principal value of largest size. A coupling is the size of eQVzz/h, for the isotope's tabulated quadrupole moment Q (Stone, IAEA, INDC(NDS)-0833, 2021). A site's number counts its element's sites in the structure's order.", "Spin–orbit coupling is left out, which can move the gradients at and beside Pt. In our tests it moved some heavy elements' by next to nothing, and Bi's in Bi₂Se₃ by over half."], "caution": "Some of these results are doubtful; see the notes after them.", "structure": {"cell": {"a": 3.355, "b": 11.334, "c": 8.665}, "sites": [["Sc", "4c", 0, 0.0562, 0.25], ["Sc", "8f", 0, 0.3697, 0.0617], ["Pt", "4c", 0, 0.7456, 0.25], ["O", "4a", 0, 0, 0]], "relaxed_in": "r²SCAN", "starting_structure": "a calculated one from the Open Quantum Materials Database"}, "values": {"sites": {"Sc1": {"Vzz_1e21_V_per_m2": -2.97, "asymmetry": 0.47, "Vzz_axis": "along a", "isotope": "45Sc", "quadrupole_coupling_size_MHz": 15.8, "highest_NQR_line_MHz": 3.31}, "Sc2": {"Vzz_1e21_V_per_m2": 1.38, "asymmetry": 0.98, "isotope": "45Sc", "quadrupole_coupling_size_MHz": 7.32, "highest_NQR_line_MHz": 1.41}, "Pt": {"Vzz_1e21_V_per_m2": null}, "O": {"Vzz_1e21_V_per_m2": 1.62, "asymmetry": 0.39, "isotope": "17O", "quadrupole_coupling_size_MHz": 1.0, "highest_NQR_line_MHz": 0.293}}}, "ground_state": {"method": "r²SCAN", "program": "dft", "energy_above_hull_meV_per_atom": 55, "magnetic_order": "none"}, "notes_on_the_results": {"notes": ["In 10²¹ V/m², Vzz comes out as +32.2 (asymmetry 0.36) at Pt. That isn't given as a value, since it's what is left of large parts that cancel, on which our codes have disagreed.", "At O, a coarser mesh of k-points may change the gradient by up to a quarter, or by 0.04 × 10²¹ V/m² where it is small.", "Where the asymmetry is near 1, Vzz's sign and axis say little.", "The remaining notes are on the crystal's structure and ground state.", "The crystal lies 55 meV per atom above another structure of this formula, one built by analogy in space group I4/mcm."]}, "run_times": {"this_property": ["r²SCAN single point with electric field gradients, 2 runs (10 atoms): 13 s (1,176 k-points) and 22 s (2,430 k-points) on 16 vCPUs (AMD EPYC)."]}}